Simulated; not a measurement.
{"formula": "SrMg2As2", "space_group": "P-3m1", "property": "point defect", "of": {"defect": "Mn on Mg's site"}, "method": {"name": "r²SCAN+rVV10 supercell at one k-point, searched from several starting structures in PBEsol, corrected for its size, and set against HSE06's band edges", "program": "VASP 6.6.1, with our DFT code for the band edges and the permittivity, and pydefect 0.10.1 for the correction", "known_error": "Twenty-nine levels of Ti to Cu, nearly all in tetrahedral semiconductors, were 0.2 eV from measured ones on average, but both in gaps of over 3.5 eV were 0.8 too high; formation energies were 0.5 eV off for Schottky and Frenkel pairs, nearly all in halides, and a like calculation of neutral oxygen vacancies was 0.8 eV off."}, "notes": ["Charges from +3 to −3 were calculated, in a supercell of 50 atoms whose images lie 10.6 Å apart. There, at one mean-value k-point, away from Γ, VASP relaxed 39 defect structures with PBEsol, and then, with r²SCAN+rVV10, the best at each charge that the defect held. A relaxation stops, often at its first step in the second functional, once it is predicted to gain under 4 meV more in the first or 8 meV in the second, and that gain is counted. One that runs out of steps may have up to 50 meV left. The size correction (after Kumagai and Oba) uses a static permittivity of 12.4 to 14.2 by axis.", "The remaining notes are on the crystal's structure and ground state.", "The gap in r²SCAN+rVV10 is typically 20 to 30% too narrow, by our tests."], "caution": "Some of these results are doubtful; see the notes after them.", "structure": {"cell": {"a": 4.401, "c": 7.385}, "sites": [["Sr", "1a", 0, 0, 0], ["Mg", "2d", "1/3", "2/3", 0.3715], ["As", "2d", "1/3", "2/3", 0.738]], "relaxed_in": "r²SCAN+rVV10", "starting_structure": "a calculated one from the Materials Project"}, "values": {"host_band_gap_eV": 1.95, "stable_charges": [0], "further_charges_may_be_stable": true, "transition_levels": [], "formation_energy_with_fermi_level_at_valence_band_top_eV": {"+2": 0.74, "+1": 0.27, "0": 0.19, "-1": 2.22, "-2": 4.52}, "formation_energy_with_fermi_level_in_mid_gap_eV": 0.19, "growth_for_these_energies": {"favours_the_defect": "most", "chemical_potentials_from_elements_at_0_K_eV": {"Mn": 0.0, "Mg": -0.58}, "in_equilibrium_with": ["solid SrMn₂As₂ (structure by analogy)"]}, "unpaired_electrons": {"0": 5}}, "ground_state": {"method": "r²SCAN+rVV10", "program": "our DFT code", "energy_above_hull_meV_per_atom": 0, "magnetic_order": "none"}, "notes_on_the_results": {"notes": ["Aligned by the mean electrostatic potential, HSE06's valence-band top lies 0.21 eV below r²SCAN+rVV10's, and its conduction-band bottom 0.06 eV above r²SCAN+rVV10's, whose gap is 1.68 eV with the supercell's settings. Unless it is said below, a deep level stays put while those edges move, so its depth changes by that edge's shift.", "The defect is neutral at every Fermi level, with no level in the gap. No positive state was found to be stable in the gap (though the crossing (+1/0) lies only 0.08 eV inside the valence band). No negative state was found to be stable in the gap (though the crossing (0/−1) lies only 0.08 eV inside the conduction band).", "At a charge of 0, with five unpaired electrons and 98% of the atoms' spin on one Mn, it has 4 As at 2.65 Å and 3 Mg at 3.14 Å, where Mg had 4 As at 2.67 to 2.71 Å and 3 Mg at 3.17 Å.", "Where Mn has a partly filled d or f shell, its levels are less sure, since r²SCAN misplaces such a shell. At a charge of +1 the defect misses being stable only because an empty level with a wide orbital is taken to move with the valence-band top. If that level is really the defect's own, the defect may turn positive in the gap after all.", "With the Fermi level at the valence-band top, the formation energy is 1.43 eV at a charge of +3. By these runs that charge is never stable, and in a larger cell the defect may not keep it.", "Elemental Mn is taken as antiferromagnetic, body-centred cubic δ-Mn. That came out below α-Mn, the real form at room temperature, in the collinear magnetic orders that we calculated.", "At a charge of +2, +1, −1 and −2, where it isn't stable, the last carriers may be the band's own, which only so small a cell holds near the defect. Only the nearest neighbours are listed, so longer bonds may be left out."]}, "run_times": {"this_property": ["Our DFT code, r²SCAN single point, 2 runs (5 atoms): 6 s (75 k-points) and 7 s (375 k-points) on 4 vCPUs (AMD EPYC).", "Our DFT code, r²SCAN single point with band energies, 2 runs (5 atoms, 75 k-points): 7 s (bands at 25 k-points) and 9 s (bands at 69 k-points) on 4 vCPUs (AMD EPYC).", "Our DFT code, HSE06 single point with band energies (5 atoms, 75 k-points, bands at 4 k-points): 20 s on 16 vCPUs (AMD EPYC).", "Our DFT code, r²SCAN single point with band energies (5 atoms, 196 k-points, bands at 4 k-points): 6 s on 4 vCPUs (AMD EPYC).", "Our DFT code, r²SCAN DFPT Γ-point phonons, permittivity and Born charges with their ground state (5 atoms, 144 k-points, 320-point k-mesh for the density and further k-points of its own for the field's response): 20 s on 16 vCPUs (AMD EPYC).", "pydefect, finite-size charge corrections, 41 runs: 2 to 4 s each on 4 vCPUs, summing to 1.8 min.", "Its runs, timed or not, include those on the perfect crystal, and any on an element, but not those behind its hull of competing phases."]}}